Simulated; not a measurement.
{"formula": "Np2C3", "space_group": "I-43d", "property": "relaxed structure and formation energy", "method": {"name": "r²SCAN", "program": "dft", "known_error": "On compounds of Pa to Cm in our tests, with or without rVV10, it missed over 50 measured formation enthalpies by 0.07 to 0.08 eV per atom and 147 volumes by 2.2% on average."}, "notes": ["A learned potential took the relaxation's first steps, and DFT finished it. No distortion of lower symmetry was looked for, except any that an order of spins or orbitals brings, so the crystal may be unstable against one.", "The values with spin–orbit coupling rest on a further run, with no atom moved and the spins started along c. All the others leave it out. With Pa to Cm we haven't tested the coupling's effect on the formation energy against measurement, and it can differ much between functionals and between programs.", "The hull is built from a list of measured and predicted phases of these elements, in the same method. Most of those were relaxed by a learned potential and then loosely by DFT, which in a few left the potential's cell as it was.", "In our tests the cohesive energies of Th to Cm missed by up to 1 eV per atom.", "The states at the Fermi level are averaged over about 0.1 eV.", "Our list of phases has no other structure of this formula, so none was compared.", "A partly filled 5f shell has several states in r²SCAN, and a calculation can end in one that is up to 0.1 eV per atom above the lowest, with another gap and another ranking of the magnetic orders. In our tests, r²SCAN's volumes for metals with moments on uranium, plutonium or americium ran from 6% too small to 15% too large.", "The moments on neptunium are the spins alone, without the orbital moment, which opposes the spin and is usually as large or larger. The real moments on neptunium, and their order, may be quite different, and in many such metals they vanish.", "Neptunium has no stable isotope, so this crystal is radioactive.", "DFT can miss strong correlation in the 5f bands of neptunium, so the real states at the Fermi level may be quite different.", "r²SCAN can give a metal moments that are too large, or that the real one lacks, and can choose the wrong order."], "caution": "Some of these results are doubtful; see the notes after them.", "structure": {"cell": {"a": 8.235}, "sites": [["Np", "16c", 0.0481, 0.0481, 0.0481], ["C", "24d", 0.291, 0, 0.25]], "relaxed_in": "r²SCAN", "before_relaxation": {"source": "a calculated one from the Materials Project", "left_out_as_compressed": true, "compared_with": "the relaxed cell, which is over 3% larger"}}, "values": {"formation_energy_eV_per_atom": -0.305, "energy_above_hull_meV_per_atom": 0, "cohesive_energy_eV_per_atom": 6.62, "band_gap_eV": 0.0, "states_at_fermi_level_per_eV_per_atom": 0.42, "unenhanced_sommerfeld_coefficient_mJ_per_K2_per_mol_of_atoms": 1.0, "density_g_per_cm3": 12.14, "volume_Å3_per_atom": 13.96, "magnetic_order": "antiferromagnetic", "kind_of_order_is_decided_in_this_method": true, "net_moment_μB_per_formula_unit": 0.0, "formation_energy_with_spin_orbit_eV_per_atom": -0.301, "band_gap_with_spin_orbit_eV": 0.0, "states_at_fermi_level_with_spin_orbit_per_eV_per_atom": 0.47, "dimensions_of_bonding": 3, "is_polar": false, "nearest_neighbours_Å": {"C–C": 1.38, "Np–C": 2.49}, "neighbours": {"Np": "9 C (3 at 2.49, 3 at 2.63 and 3 at 2.82 Å) and 5 Np (3 at 3.42 and 2 at 3.57 Å)", "C": "1 C at 1.38 Å and 6 Np (2 at 2.49, 2 at 2.63 and 2 at 2.82 Å)"}, "lowest_mixture_of_other_formulas": [{"formula": "NpC2", "space_group": "I4/mmm", "share_of_atoms": 0.8, "formation_energy_eV_per_atom": -0.256, "structure_is_by_analogy": true}, {"formula": "Np2C", "space_group": "P-3m1", "share_of_atoms": 0.2, "formation_energy_eV_per_atom": -0.305, "structure_is_by_analogy": true}], "energy_above_that_mixture_meV_per_atom": -39}, "measured": ["Measured: density 12.785 g/cm³ (X-ray).", "Measured: saturation moment per atom 0.32 μB (Pu2C3 type)."], "notes_on_the_results": {"notes": ["Through its 9 C, Np shares faces with 11 Np, edges with 3 Np, and corners with 6 Np.", "The formation energy is relative to α-Np and graphite.", "The relaxed crystal is itself among the listed phases, one from the Materials Project, and the Materials Project or the COD lists a sample in its space group.", "In its magnetic order, a distortion strains the crystal by up to 0.8% and shifts atoms by up to 0.03 Å, which is averaged out in the structure that is given."]}, "run_times": {"relaxation_and_ground_state": ["r²SCAN single point, 3 runs (20 atoms): from 39 s (6×6×6 k-mesh, light settings) to 81 s (6×6×6 k-mesh, spin-polarised, light settings) on 4 vCPUs (AMD EPYC), summing to 3.0 min.", "r²SCAN single point, 22 runs (spin-polarised): from 36 s (20 atoms, 6×6×6 k-mesh, light settings) to 8.5 min (20 atoms, 7×7×7 k-mesh) on 16 vCPUs (AMD EPYC), summing to 65 min.", "r²SCAN relaxation, 6 runs (20 atoms, 6×6×6 k-mesh, spin-polarised): from 2.2 min (6 steps) to 35 min (11 steps) on 16 vCPUs (AMD EPYC), summing to 1.8 h.", "r²SCAN single point with band energies (20 atoms, 7×7×7 k-mesh, bands at 230 k-points, spin-polarised): 7.2 min on 16 vCPUs (AMD EPYC).", "r²SCAN single point with density of states (20 atoms, 4×4×4 k-mesh, 8×8×8 k-mesh for the density of states, spin-polarised): 2.1 min on 16 vCPUs (AMD EPYC).", "r²SCAN+SOC single point with density of states (20 atoms, 4×4×4 k-mesh, 8×8×8 k-mesh for the density of states): 14 min on 16 vCPUs (AMD EPYC).", "Together these used 53 vCPU-hours."]}}